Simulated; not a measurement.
{"formula": "Y2Mo3O12", "space_group": "Pbcn", "property": "surface energy and band edges", "of": {"face": "(0 1 1)", "termination": "O (out of 3 O), with O at 0.37 Å, MoO at 1.19 Å, O at 1.29 Å, O at 1.67 Å, O at 1.78 Å, 2 O (out of 3 O) at 2.20 Å and O at 2.55 Å beneath it as cut"}, "method": {"name": "r²SCAN on a slab, with HSE06 for the band edges that are marked so", "program": "dft", "known_error": "In our tests on ten faces, ionisation energies were on average 0.4 eV off in HSE06 and 0.8 in r²SCAN, and up to 1.1 and 1.7 too low (MgO), and seven faces' affinities 0.3 and 0.4 eV off on average, and up to 0.9 and 1.2; the surface energy is untested."}, "notes": ["The band edges are the crystal's own, and leave out the face's states in the gap.", "The cut isn't flat, but goes round some atoms.", "The cut breaks 6.0 Y–O (2.23 to 2.27 Å) bonds per nm², for the two new faces together.", "The slab is bare and stoichiometric. A learned potential (PET-OMat) chose its cut and starting positions, from which r²SCAN relaxed it, with its middle held. A reconstruction may have been missed.", "The remaining notes are on the crystal's structure and ground state.", "A real form can lie above another if it is made at high pressure or temperature. DFT can also misrank two forms, as r²SCAN puts rutile above anatase, and hcp Co above bcc.", "In a wide-gap oxide of Ti, V, Nb, Ta, Mo or W, the gap in r²SCAN is typically 0 to 15% below the measured edge of absorption, by our tests."], "caution": "Some of these results are doubtful; see the notes after them.", "structure": {"cell": {"a": 13.981, "b": 10.019, "c": 10.128}, "sites": [["Y", "8d", 0.118, 0.2492, 0.0327], ["Mo", "4c", 0, 0.974, 0.25], ["Mo", "8d", 0.1434, 0.3924, 0.3838], ["O", "8d", 0.0329, 0.3214, 0.4286], ["O", "8d", 0.0606, 0.1273, 0.865], ["O", "8d", 0.0835, 0.0762, 0.1675], ["O", "8d", 0.1395, 0.4338, 0.9111], ["O", "8d", 0.1645, 0.361, 0.215], ["O", "8d", 0.2353, 0.3212, 0.4802]], "relaxed_in": "r²SCAN", "starting_structure": "a calculated one from the Materials Project", "slab": {"atoms": 204, "thickness_A": 21.4, "surface_cell": {"a": 13.98, "b": 14.25, "gamma": 90.0}}}, "values": {"surface_energy_J_per_m2": 0.59, "ionisation_energy_eV": 8.59, "electron_affinity_eV": 4.18, "ionisation_energy_hse06_eV": 9.37, "electron_affinity_hse06_eV": 3.9, "gap_at_face_eV": 3.55, "filled_surface_states_above_valence_top_eV": 0.86, "tensile_surface_stress_averaged_over_directions_N_per_m": 0.8, "outer_atoms_move_out_from_slab_middle_A": {"O": -1.79}}, "ground_state": {"method": "r²SCAN", "program": "dft", "energy_above_hull_meV_per_atom": 8, "magnetic_order": "none"}, "notes_on_the_results": {"notes": ["Relaxing moves O atoms by up to 2.3 Å, so the values are of a face that has rearranged, and may no longer end as it was cut.", "Another cut of this face gives 0.53 J/m².", "The remaining notes are on the crystal's structure and ground state.", "The crystal lies 8 meV per atom above another structure of this formula, one built by analogy with a form of Sm₂Mo₃O₁₂, in space group C2/c."]}, "run_times": {"this_property": ["The learned potential PET-OMat, first guess at the structure, which DFT may not use (68 atoms): 16 s on 4 vCPUs (AMD EPYC).", "The learned potential PET-OMat, screening and relaxations of candidate slabs, 6 runs: from 10 s (at most 128 atoms) to 18 min (at most 200 atoms, 8 faces) on 16 vCPUs, summing to 40 min.", "r²SCAN relaxation in a fixed cell, 8 runs (4 k-points, cell with vacuum): from 43 s (68 atoms, 6 steps) to 9.2 min (204 atoms, 10 steps) on 16 vCPUs (AMD EPYC), summing to 44 min.", "r²SCAN single point, 15 runs: from 18 s (68 atoms, 2×2×2 k-mesh) to 3.3 min (204 atoms, 4 k-points, cell with vacuum) on 16 vCPUs (AMD EPYC), summing to 17 min.", "r²SCAN single point with band energies, 6 runs: from 15 s (68 atoms, 4 k-points, bands at 1 k-point) to 7.0 min (204 atoms, 4 k-points, bands at 14 k-points, cell with vacuum) on 16 vCPUs (AMD EPYC), summing to 23 min.", "HSE06 single point with band energies (68 atoms, 4 k-points, bands at 3 k-points): 71 s on 32 vCPUs (AMD EPYC).", "HSE06 single point (68 atoms, 4 k-points, cell with vacuum): 94 min on 16 vCPUs (AMD EPYC).", "HSE06 single point, 3 runs (136 atoms, cell with vacuum): from 77 min (1 k-point) to 2.0 h (2 k-points) on 32 vCPUs (Intel Xeon), summing to 5.0 h.", "Together these used 219 vCPU-hours.", "These runs were for 4 cuts of its faces together."]}}